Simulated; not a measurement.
{"formula": "GeO", "space_group": "Pca2_1", "property": "point defect", "of": {"defect": "N on O's site"}, "method": {"name": "r²SCAN+rVV10 supercell at one k-point, searched from several starting structures in PBEsol, relaxed in VASP, given its energies by single points in our DFT code, corrected for its size, and set against HSE06's band edges", "program": "VASP 6.6.1 for the supercells' structures, with our DFT code for their energies, our DFT code for the band edges and the permittivity, and pydefect 0.10.1 for the correction", "known_error": "Twenty-four acceptors' levels were 0.26 eV from measured ones on average, and mostly too deep, and localised holes were up to 0.8 eV too deep; formation energies were 0.5 eV off for Schottky and Frenkel pairs, nearly all in halides, and a like calculation of neutral oxygen vacancies was 0.8 eV off. All those tests but the oxygen vacancies' had VASP's energies for the supercells, and not our DFT code's. The cells weren't relaxed again in our DFT code, which would usually change the energies only slightly."}, "notes": ["Charges from +1 to −1 were calculated, in a supercell of 64 atoms whose images lie 10.5 Å apart. There, at one mean-value k-point, away from Γ, VASP relaxed eight defect structures with PBEsol, and then, with r²SCAN+rVV10, the best at each charge that the defect held. A relaxation stops, often at its first step in the second functional, once it is predicted to gain under 4 meV more in the first or 8 meV in the second, and that gain is counted. One that runs out of steps may have up to 50 meV left. The size correction (after Kumagai and Oba) uses a static permittivity of 8.1 to 11.7 by axis.", "The remaining notes are on the crystal's structure and ground state.", "The gap in r²SCAN+rVV10 is typically 20 to 30% too narrow, by our tests."], "caution": "Some of these results are doubtful; see the notes after them.", "values": {"host_band_gap_eV": 2.71, "stable_charges": [0, -1], "further_charges_may_be_stable": true, "transition_levels": [{"charges": "0/-1", "above_valence_band_eV": 0.65, "below_conduction_band_eV": 2.06}], "formation_energy_with_fermi_level_at_valence_band_top_eV": {"0": 1.7, "-1": 2.35}, "formation_energy_with_fermi_level_in_mid_gap_eV": 0.99, "growth_for_these_energies": {"favours_the_defect": "most", "chemical_potentials_from_elements_at_0_K_eV": {"N": -1.03, "O": -2.85}, "in_equilibrium_with": ["the phases into which the crystal would decompose, in its place", "elemental Ge", "N₂ gas at 1000 K and 1 bar", "solid GeO₂ from the Materials Project"]}, "unpaired_electrons": {"0": 1, "-1": 0}}, "structure": {"cell": {"a": 5.054, "b": 5.268, "c": 4.739}, "sites": [["Ge", "4a", 0.0372, 0.22, 0], ["O", "4a", 0.1232, 0.0951, 0.369]], "relaxed_in": "r²SCAN+rVV10", "starting_structure": "a guess, made by putting other elements into another crystal's structure, and relaxing or resizing it with learned potentials"}, "ground_state": {"method": "r²SCAN+rVV10", "program": "our DFT code", "energy_above_hull_meV_per_atom": 170, "magnetic_order": "none"}, "notes_on_the_results": {"notes": ["Aligned by the mean electrostatic potential, HSE06's valence-band top lies 0.26 eV below r²SCAN+rVV10's, and its conduction-band bottom 0.29 eV above r²SCAN+rVV10's, whose gap is 2.16 eV with the supercell's settings. Unless it is said below, a deep level stays put while those edges move, so its depth changes by that edge's shift.", "The formation energies and levels are from single points in our DFT code with r²SCAN+rVV10, at the same k-point, on the structures that VASP relaxed: the perfect cell's and the defect's at charges of +1, 0 and −1, and also as the trapped hole distorts it. The elements' energies are our DFT code's too, as the chemical potentials are. The structures, the spins, the orbitals that decide which states count and the relaxation that follows a capture are VASP's. So are r²SCAN's own gap and band edges above.", "At the level (0/−1) the hole is localised on and around one Ge (one with 1 N and 2 O neighbours), though it is at the point of spreading. Its energy is taken from the orbital that it empties, in the distorted cell with that orbital filled, since r²SCAN would spread it out, and moves with the valence-band top from r²SCAN to HSE06. In our tests holes that spread this far over their neighbours came out 0.2 to 0.3 eV too deep in a cell of the usual size. It isn't known whether the defect can turn positive, since no starting structure put a second hole into the first one's distortion.", "At a charge of −1, it has 3 Ge at 1.89 Å, where O had 3 Ge at 1.92 to 1.95 Å. At a charge of 0 the defect has the localised hole. 22% of its orbital is on one Ge, with 20% on one N and 7% on another Ge nearby. The first Ge's bond to N, of 1.90 Å, shortens by 0.03 Å, and its 2 bonds to O, of 1.96 to 1.99 Å, shorten by 0.07 Å.", "These energies put the crystal 170 meV per atom above its competing phases of other formulas, so it is taken as level with them, which narrows the chemical potentials' range or fixes them.", "The following capture's numbers are only for information, and aren't settled, since the carrier is loosely trapped, and in GaN such a one's emission came out 0.8 eV too low. At a charge of 0 the defect can capture an electron from the conduction-band bottom, which frees 2.06 eV. The atoms then move, by 2.2 amu^½ Å in mass-weighted distance, and give 0.39 eV to phonons, so the emission peaks at 1.67 eV. Of that relaxation, 0.18 eV is the correction for the cell's size, mostly for the ions' polarisation beyond it. The motion and its forces are only those within the cell. By the forces that set off that motion, the phonons' mean energy is 57 meV, and so the Huang–Rhys factor is 6.9. That makes the band 0.35 eV wide at half its height in the cold, and 0.39 eV at 300 K. The two states' parabolas cross 1.8 eV up, which is the classical barrier to capture without light. Any error in HSE06's gap passes into these energies.", "N₂ and O₂ are taken as no richer than at 1000 K and 1 bar, and all else is at 0 K. With the Fermi level less than 0.36 eV below the conduction-band bottom its energy is below zero, so it would form until it had pushed the Fermi level back. No growth is in equilibrium with so unstable a crystal. Its own atoms' chemical potentials are on average 0.17 eV higher than those that are used, and one element's may be many times that, which would shift the formation energies, but not the levels.", "Only the nearest neighbours are listed, so longer bonds may be left out. HSE06 often makes so wide a gap too narrow, by a few tenths of an eV or, in the widest, by over 2 eV, so levels may lie further from one edge or both than is given, and one just inside the true gap may be missed. The edges' error also passes into the formation energies of charged states, and of those with a shallow or localised carrier."]}, "run_times": {"this_property": ["Our DFT code, r²SCAN single point, 2 runs (8 atoms): 8 s (96 k-points) and 16 s (300 k-points) on 4 vCPUs (AMD EPYC).", "Our DFT code, r²SCAN single point with band energies, 2 runs (8 atoms, 96 k-points): 10 s (bands at 21 k-points) and 19 s (bands at 114 k-points) on 4 vCPUs (AMD EPYC).", "Our DFT code, HSE06 single point with band energies (8 atoms, 5×5×5 k-mesh, bands at 2 k-points): 34 s on 16 vCPUs (AMD EPYC).", "Our DFT code, r²SCAN single point with band energies (8 atoms, 192 k-points, bands at 4 k-points): 9 s on 4 vCPUs (AMD EPYC).", "Our DFT code, r²SCAN DFPT Γ-point phonons, permittivity and Born charges with their ground state (8 atoms, 108 k-points, further k-points of its own for the field's response): 20 s on 16 vCPUs (AMD EPYC).", "pydefect, finite-size charge corrections, 15 runs: 2 to 4 s each on 4 vCPUs (AMD EPYC), summing to 37 s.", "Our DFT code, r²SCAN+rVV10 single point, 5 runs (64 atoms, 1 k-point): from 41 s (charged cell) to 77 s (spin-polarised) on 4 vCPUs (Intel Xeon), summing to 4.2 min.", "Our DFT code, r²SCAN+rVV10 single point with band energies, 2 runs (8 atoms, 192 k-points): 9 s (bands at 18 k-points) and 17 s (bands at 4 k-points) on 4 vCPUs (Intel Xeon).", "Its runs, timed or not, include those on the perfect crystal, and any on an element, but not those behind its hull of competing phases."]}}